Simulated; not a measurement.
{"formula": "La2Ti2O7", "space_group": "Fd-3m", "property": "effective masses", "method": {"name": "r²SCAN without spin–orbit coupling or phonons, as the bare bands' conductivity masses, averaged over each edge's carriers at 300 K", "program": "The DFT code and BoltzTraP2 26.3.1", "known_error": "In our tests against HSE06 with spin–orbit coupling, r²SCAN's mean masses were 8% off for the electrons of 12 semiconductors and 13% off for the holes of nine, which were mostly too light."}, "notes": ["The distance to the next band is the least at one k-point, among the states within 0.1 eV of the edge.", "The remaining notes are on the crystal's structure and ground state.", "In a wide-gap oxide of Ti, V, Nb, Ta, Mo or W, the gap in r²SCAN is typically 0 to 15% below the measured edge of absorption, by our tests."], "caution": "The crystal's structure or ground state is in some doubt; see the notes after the results.", "values": {"electron_mass_mₑ": 1.3, "electron_density_of_states_mass_mₑ": 1.8, "effective_density_of_conduction_states_at_300_K_per_cm3": 6e+19, "conduction_bottom_at": "Γ", "distance_to_the_next_conduction_band_eV": 0.0, "hole_mass_mₑ": 1.2, "hole_density_of_states_mass_mₑ": 2.5, "effective_density_of_valence_states_at_300_K_per_cm3": 9.9e+19, "valence_top_at": "Γ", "distance_to_the_next_valence_band_eV": 0.0}, "structure": {"origin_choice": 2, "cell": {"a": 10.428}, "sites": [["La", "16c", 0, 0, 0], ["Ti", "16d", 0.5, 0.5, 0.5], ["O", "8a", 0.125, 0.125, 0.125], ["O", "48f", 0.428, 0.125, 0.125]], "relaxed_in": "r²SCAN", "starting_structure": "a calculated one from the Open Quantum Materials Database"}, "ground_state": {"method": "r²SCAN", "program": "dft", "energy_above_hull_meV_per_atom": 62, "magnetic_order": "none"}, "notes_on_the_results": {"notes": ["Two bands meet at the conduction bottom, to within 5 meV.", "Three bands meet at the valence top, to within 5 meV.", "The remaining notes are on the crystal's structure and ground state.", "The crystal lies 62 meV per atom above another structure of this formula, a measured one (COD 1001022) in space group P2_1."]}, "run_times": {"this_property": ["r²SCAN single point with band energies, 2 runs (22 atoms, 3×3×3 k-mesh): 11 s (bands at 7 k-points) and 12 s (bands at 16 k-points) on 4 vCPUs (AMD EPYC).", "r²SCAN single point with band energies, 4 runs (22 atoms, 3×3×3 k-mesh): from 12 s (bands at 84 k-points) to 28 s (bands at 320 k-points) on 16 vCPUs, summing to 85 s.", "BoltzTraP2, band interpolation and Boltzmann transport (22 atoms, 16 bands, 282 irreducible k-points): 14 s on 4 vCPUs (AMD EPYC).", "Together these used 25 vCPU-minutes."]}}